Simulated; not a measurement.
{"formula": "Bi2AlSe2BrCl4", "space_group": "P-1", "property": "surface energy and band edges", "of": {"face": "(0 1 0)", "termination": "Cl, with half a plane of Br at 0.08 Å and Bi at 0.99 Å beneath it as cut"}, "method": {"name": "r²SCAN+rVV10 on a slab, with HSE06 for the band edges that are marked so", "program": "dft", "known_error": "In our tests on ten faces, ionisation energies were on average 0.4 eV off in HSE06 and 0.8 in r²SCAN, and up to 1.1 and 1.7 too low (MgO), and seven faces' affinities 0.3 and 0.4 eV off on average, and up to 0.9 and 1.2; the surface energy is untested."}, "notes": ["Layers, chains or molecules can stay where the learned potential left them, with forces under the limit, so the outer atoms' moves are unsure.", "The cut isn't flat, but goes round some atoms.", "The cut breaks 2.7 Bi–Br (3.19 to 3.23 Å) and 2.7 Bi–Se (2.80 Å) bonds per nm², for the two new faces together.", "The slab is bare and stoichiometric. A learned potential (PET-OMat) chose its cut and starting positions, from which r²SCAN+rVV10 relaxed it, with its middle held. A reconstruction may have been missed.", "The remaining notes are on the crystal's structure and ground state.", "Without spin–orbit coupling, the gap in r²SCAN+rVV10 of a compound of Pb, Bi or Po can be far wider than the real one, as it is in PbTe and Bi₂Te₃.", "With spin–orbit coupling a gap in r²SCAN+rVV10 is usually too narrow, so it needn't be nearer the real one than the gap without."], "values": {"surface_energy_J_per_m2": 0.34, "ionisation_energy_eV": 6.62, "electron_affinity_eV": 5.15, "ionisation_energy_hse06_eV": 6.9, "electron_affinity_hse06_eV": 5.08, "gap_at_face_eV": 1.47, "tensile_surface_stress_averaged_over_directions_N_per_m": 0.1, "outer_atoms_move_out_from_slab_middle_A": {"Cl": 0.11}}, "structure": {"cell": {"a": 6.827, "b": 8.217, "c": 11.319, "alpha": 68.86, "beta": 73.73, "gamma": 72.49}, "sites": [["Bi", "2i", 0.2786, 0.1208, 0.1235], ["Bi", "2i", 0.2788, 0.6133, 0.1309], ["Al", "2i", 0.1646, 0.2285, 0.4624], ["Se", "2i", 0.4316, 0.7103, 0.8652], ["Se", "2i", 0.4392, 0.2104, 0.8562], ["Br", "1a", 0, 0, 0], ["Br", "1c", 0, 0.5, 0], ["Cl", "2i", 0.051, 0.1534, 0.6668], ["Cl", "2i", 0.0604, 0.6487, 0.6618], ["Cl", "2i", 0.3353, 0.9888, 0.4095], ["Cl", "2i", 0.3493, 0.4229, 0.4154]], "relaxed_in": "r²SCAN+rVV10", "starting_structure": "a measured one from the Crystallography Open Database", "slab": {"atoms": 120, "thickness_A": 22.4, "surface_cell": {"a": 11.32, "b": 13.65, "gamma": 73.7}}}, "ground_state": {"method": "r²SCAN+rVV10", "program": "dft", "energy_above_hull_meV_per_atom": 0, "magnetic_order": "none"}, "notes_on_the_results": {"notes": ["The values leave out spin–orbit coupling, which takes the crystal's gap from 1.47 to 0.80 eV, and can move both band edges.", "Another cut of this face gives 0.37 J/m²."]}, "run_times": {"this_property": ["The learned potential PET-OMat, first guess at the structure, which DFT may not use (20 atoms): 10 s on 4 vCPUs (Intel Xeon).", "The learned potential PET-OMat, screening and relaxations of candidate slabs, 3 runs (at most 128 atoms): from 2.2 min (1 face) to 8.5 min (16 faces) on 16 vCPUs, summing to 14 min.", "r²SCAN+rVV10 relaxation in a fixed cell, 2 runs (cell with vacuum): 4 s (20 atoms, 6 k-points, 9 steps) and 6 s (80 atoms, 2 k-points, 6 steps) on one H100 GPU.", "r²SCAN+rVV10 single point, 3 runs: from 16 s (20 atoms, 3×3×3 k-mesh) to 44 s (40 atoms, 20 k-points) on 4 vCPUs (Intel Xeon), summing to 88 s.", "r²SCAN+rVV10 single point (80 atoms, 4 k-points, cell with vacuum): 5 s on one H100 GPU.", "r²SCAN+rVV10 relaxation in a fixed cell, 8 runs (cell with vacuum): from 35 s (40 atoms, 6 k-points, 8 steps) to 3.1 min (120 atoms, 3 k-points, 8 steps) on 16 vCPUs (AMD EPYC), summing to 18 min.", "r²SCAN+rVV10 single point, 15 runs: from 15 s (40 atoms, 16 k-points) to 2.8 min (120 atoms, 8 k-points, cell with vacuum) on 16 vCPUs (AMD EPYC), summing to 16 min.", "r²SCAN+rVV10 single point (20 atoms, 4 k-points, cell with vacuum): 21 s on 4 vCPUs (AMD EPYC).", "r²SCAN+rVV10 single point with band energies, 7 runs: from 7 s (20 atoms, 18 k-points, bands at 1 k-point) to 7.6 min (120 atoms, 4 k-points, bands at 14 k-points, cell with vacuum) on 16 vCPUs (AMD EPYC), summing to 22 min.", "HSE06 single point with band energies (20 atoms, 30 k-points, bands at 2 k-points): 30 s on 32 vCPUs (AMD EPYC).", "HSE06 single point, 5 runs (cell with vacuum): from 37 s (20 atoms, 4 k-points) to 3.9 min (80 atoms, 2 k-points) on 16 vCPUs (AMD EPYC), summing to 14 min.", "Together these used 23 vCPU-hours and 15 s of an H100.", "These runs were for 5 cuts of its faces together."]}}